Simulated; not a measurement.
{"defect": "a vacancy of O", "passivant": "2 La in place of 2 Hf beside it", "place": "2.0 Å into the amorphous HfO₂ from interface 1, monolayer WSe₂ under amorphous HfO₂", "stack": "amorphous HfO₂ on monolayer WSe₂", "series": ["the passivants of one O vacancy (at O132, a vacancy of O) in a stack of amorphous HfO₂ on monolayer WSe₂, by the passivant"], "model": "The clean cell has 210 atoms and is 13.2 × 11.4 Å in the plane. It repeats 6 Å of monolayer WSe₂ and 14 Å of amorphous HfO₂, with no vacuum. The periodic stack alternates unstrained monolayer WSe₂ with amorphous HfO₂, whose outermost O atoms are 12 Å apart, across van der Waals gaps. Two Se atoms have weak bonds, of 3.2 and 3.3 Å, to exposed Hf. The oxide's faces have 2.7 hydroxyl groups per nm². The oxide was melted and quenched alone, between flat walls, on the learned potential NEP89, and then annealed on the learned potential PET-MAD, while a restraint kept the film from polarising along the normal. This one was chosen from 8 that r²SCAN+rVV10 relaxed, by their energies, gaps, built-in fields and odd coordinations. r²SCAN+rVV10 aged it by keeping whichever of 126 local disturbances lowered it, and relaxed its atoms and its period. It is one model of many possible local structures.", "method": "Plane-wave PAW DFT in our DFT code, with waves that fade out about a cutoff of 510 eV and end at 561, the one k-point (¼, ¼, ¼) and 0.01 eV of Gaussian smearing. The meta-GGA r²SCAN and the screened hybrid HSE06 each relaxed all the atoms, at a fixed lattice. In this stack r²SCAN has rVV10 and HSE06 has D3(BJ), and the others have no dispersion. In the model that corrects for periodic images, the sheet has its bulk crystal's permittivities over one layer's spacing, and a further 0.6 Å of vacuum, with smoothed edges, parts it from the insulator on each side. That width was fitted to the far atoms' potentials in 58 charged states of such stacks with glasses, and in five with h-BN. The learned potential PET-MAD, which knows no charge, relaxed 36 starts of the bare defect and 56 with the passivant, and proposed their forms. Rough neutral single points, and then the relaxed states' orbitals, suggested which charges could be stable with the Fermi level between about -1.6 and 3.2 eV on HSE06's scale below. No charge past ±4 was tried, nor past ±2 in a cell that differs from the clean one only by an O atom or an added H. r²SCAN relaxed the likeliest forms, and any that were built by rule, with the charge +2, +1 or 0 when bare and 0 with the passivant. In each charge that the bare defect or the passivated one held, it also relaxed any new form among the lowest two that another learned potential found from those forms and 32 or more distortions. For the bare and the passivated defect that search had two rounds, whose starts and forms are counted together, repeats included. The second had more and other distortions, and handed up to twice as many forms to r²SCAN. HSE06 relaxed the lowest of them, and further starts. Each charge's lowest state was then solved again with a free spin and a search for lower electronic states. A charge counts only if it stays at the defect, and its periodic images are removed by this study's own solution of Komsa and Pasquarello's model for layered dielectrics. The single points are only of the charges that HSE06 holds. So small a cell can't show a shallow level. A layer's band edges are calculated apart, in the same functional on a k-mesh, and lined up by the potential at its inner atoms. They are the bulk material's, and lack a thin layer's confinement, though a monolayer's are those of the lone sheet. A crystal's have r²SCAN's shift from spin–orbit coupling, which nothing else has, and a glass's lie in the tails of its bands. No energy has vibrations or temperature.", "known_errors": "Against 10 measured activation energies of H₂'s reaction with dangling bonds and of the H's loss, with zero-point terms, HSE06 was 0.35 eV off on average (16% of their size). That missed our marks, but beat predicting no change between like cases. The others' mean misses were: HISS 0.36 eV (17%), r²SCAN 0.39 eV (18%). At the Si and Ge of a channel, its barriers counted from H₂ in the gas were on average 0.33 eV too low (21%), and its energies to free an H atom 0.48 eV too high (18%). Some of the measured barriers count from H₂ dissolved in the oxide, which could move that first error by 0.1 eV (6%) either way. Those are all in Si, SiGe, SiC or SiO₂, and no other material's, passivant's or step's energy was checked. r²SCAN's anharmonic X–H stretches were on average 2.6% from 12 measured ones, some of them on free surfaces. That failed our check, as it did no better between like cases than predicting no change. Against 10 measured levels of dangling bonds at Si and SiC under SiO₂, HSE06 was 0.58 eV off on average (28% of the gap). That failed our check, as it did no better between like cases than predicting no change. On Si its +1/0 levels were on average 0.31 eV too low (28%), and its 0/−1 levels 0.13 eV too high (12%). On SiC those of a C adatom over a second-layer C, which may not be the measured centre, were 2.01 eV too high (62%). Against 46 measured levels of main-group defects in bulk crystals, placed in the middle of such stacks' channels, HSE06 gave a value for 43, and was 0.13 eV off on average (7% of the gap). That missed our marks, but beat predicting no change between like cases. Against 24 measured levels of transition metals placed likewise, HSE06 was 0.18 eV off on average (13% of the gap). That passed our check. Against 9 measured levels in insulators, which are less surely assigned, HSE06 gave a value for 7, and was 0.54 eV off on average (8% of the insulator's calculated gap), mostly too low. That missed our marks, but beat predicting no change between like cases. Against 36 measured valence offsets at insulators, HSE06 was 0.73 eV off on average (36% of their size), mostly too low. That missed our marks, but beat predicting no change between like cases. HSE06's isotropic hyperfine couplings were a median of 22% from 9 measured ones. That missed our marks, but beat predicting no change between like cases. A 4×4 k-mesh moved r²SCAN's formation energies of seven defects by up to 0.03 eV (about 1%) in a stack on Si that is 12 Å wide, and a Si vacancy's by 0.18 eV (about 5%) in one of 11 Å. The search for forms had one round unless the method says two, and it can miss a lower one, above all in a glass. After one round, a harder search put some charge over 0.1 eV lower in r²SCAN in 18 of 70 random defects, by 0.55 eV on average (19% of those formation energies) and up to 1.3. After two, a third round did so in 8 of 50 others, by 0.47 eV on average (23% of those formation energies) and up to 1.0. A state with fewer than two unpaired electrons had our DFT code's light search for lower electronic states, and its standard one lowered none of 180 such states. In 139 defects, VASP's r²SCAN levels on the same structures differed by 0.02 eV on average (0.8% of the first layer's HSE06 gap). In 73 cases drawn at random, a wider search from another seed found a passivated form over 0.1 eV lower in r²SCAN for 21, by up to 3.44 eV (74% of its binding energy). In 69 cases, VASP's r²SCAN binding energy on the same structures differed by 0.03 eV on average (0.5%).", "notes": ["Bare: In HSE06's charge +2 a neighbouring O has moved into the vacant site and left its own, which makes another defect. So a level between such a charge and another joins two different defects.", "Bare: In HSE06 these atoms have left their sites in the clean stack, by up to 1.5 Å: in charge +2, O162. The energies and levels of such a charge include that rearrangement.", "Bare: No vacancy was annealed. An ionic glass can close up around an ionised one, so charge +2 may reach lower forms, which would raise its levels. In two bulk cells of amorphous IGZO, anneals gained 0.5 to 0.9 eV, though much of that may have been the glass's own ageing.", "Bare: The defect may have further levels in its own layer's wider gap, since a charge whose orbital lies in the bands of monolayer WSe₂ can't be kept on it here.", "Bare: At a level outside the gap of monolayer WSe₂, one of the two charges would in time give its carrier to those bands. It stays at the defect here, since this thin cell's gap is wider or its own atoms hold it.", "With the passivant: No other charge was run, as no form had an orbital at the defect that could take one in that range. This cell can't show a shallow level.", "With the passivant: The defect may have further levels in its own layer's wider gap, since a charge whose orbital lies in the bands of monolayer WSe₂ can't be kept on it here."], "conventions": "Edges, levels and orbitals count from each functional's own valence edge of monolayer WSe₂, where that layer comes nearest to the bare defect. A built-in field makes that edge vary with depth, which moves any energy that changes the charge. A binding energy is what it takes to remove the passivant, and a reaction energy is negative where passivation gives energy off. A solid element has its r²SCAN structure, a dense k-mesh, and no spin unless it's Cr, Mn, Fe, Co or Ni. A hybrid's energy for a metal is a doubtful zero, as the program often warned there of an unstable state, and its search lowered Co and Ni by 0.1 to 0.3 eV an atom. An energy at an edge or at mid-gap has the Fermi level there in monolayer WSe₂, and each defect in its lowest held charge. Atoms keep their numbers in the clean stack, added ones follow those, and z runs across the layers. Each near atom is at its periodic image nearest the defect, so a bond may cross the cell's edge. An IAO charge is an atom's charge in our DFT code's intrinsic atomic orbitals.", "band_edges_eV": {"HSE06": {"monolayer WSe₂": {"valence": 0.0, "conduction": 1.75}, "amorphous HfO₂": {"valence": -2.36, "conduction": 3.2}}, "HISS": {"monolayer WSe₂": {"valence": 0.0, "conduction": 1.82}, "amorphous HfO₂": {"valence": -2.89, "conduction": 3.46}}, "TASK": {"monolayer WSe₂": {"valence": 0.0, "conduction": 1.49}, "amorphous HfO₂": {"valence": -1.87, "conduction": 3.45}}, "r²SCAN": {"monolayer WSe₂": {"valence": 0.0, "conduction": 1.41}, "amorphous HfO₂": {"valence": -1.81, "conduction": 2.61}}}, "effect on the gap of monolayer WSe₂": {"bare, it has the charge +2 across the gap, as a fixed charge or an ionised donor; with the passivant, it is neutral across the gap": ["HSE06", "HISS", "r²SCAN"]}, "lowest_held_charges_as_the_Fermi_level_rises_through_that_gap": {"bare": {"HSE06": ["+2"], "HISS": ["+2"], "TASK": ["+2"], "r²SCAN": ["+2"]}, "passivated": {"HSE06": ["0"], "HISS": ["0"], "r²SCAN": ["0"]}}, "charge_transition_levels_eV": {"bare": {"+2/0": {"HSE06": 1.84, "HISS": 1.94, "TASK": 2.02, "r²SCAN": 1.52}, "+1/0, which are never the lowest together in HSE06": {"HSE06": 1.61, "HISS": 1.72, "TASK": 1.75, "r²SCAN": 1.39}}, "passivated": "No deep level was found."}, "agreement_of_the_functionals": {"all_give_the_reaction_with_the_elements_one_sign": true, "all_give_one_effect_on_the_gap": true}, "bare_at_mid-gap_in_HSE06": [{"charge": "+2", "net_spin_moment_mu_B": 0, "atoms": [{"atom": "Hf94", "bonds_angstrom": {"O185": 1.943, "O150": 1.953, "O136": 1.978, "O128": 2.02, "Se7": 3.169}, "iao_charge": 1.5, "iao_charge_in_the_clean_stack": 1.53}, {"atom": "Hf73", "bonds_angstrom": {"O185": 1.991, "O193": 2.036, "O197": 2.049, "O173": 2.064, "O157": 2.073, "O162": 2.434}, "iao_charge": 1.52, "iao_charge_in_the_clean_stack": 1.49}, {"atom": "Hf87", "bonds_angstrom": {"O107": 1.928, "O110": 2.066, "O176": 2.104, "O161": 2.182, "O197": 2.205, "O157": 2.263}, "iao_charge": 1.54, "iao_charge_in_the_clean_stack": 1.54}, {"atom": "Hf51", "bonds_angstrom": {"O195": 1.921, "O174": 2.068, "O189": 2.076, "O106": 2.121, "O140": 2.278, "O139": 2.336, "O126": 2.511}, "iao_charge": 1.57, "iao_charge_in_the_clean_stack": 1.57}, {"atom": "O122", "bonds_angstrom": {"Hf68": 1.944, "Hf86": 1.951}, "bond_angles_degrees": [111.3], "iao_charge": -0.72, "iao_charge_in_the_clean_stack": -0.77}, {"atom": "Hf62", "bonds_angstrom": {"O112": 1.979, "O166": 1.983, "O183": 2.052, "O138": 2.085, "O199": 2.152}, "iao_charge": 1.62, "iao_charge_in_the_clean_stack": 1.61}, {"atom": "O178", "bonds_angstrom": {"Hf67": 2.109, "Hf95": 2.156, "Hf65": 2.177}, "bond_angles_degrees": [93.1, 93.5, 136.5], "iao_charge": -0.82, "iao_charge_in_the_clean_stack": -0.86}, {"atom": "Hf64", "bonds_angstrom": {"O162": 1.99, "O188": 2.115, "O141": 2.121, "O159": 2.18, "O193": 2.182, "O194": 2.27}, "iao_charge": 1.65, "iao_charge_in_the_clean_stack": 1.61}], "distances_across_the_defect_angstrom": {"Hf73–Hf87": 3.23, "Hf94–Hf73": 3.52, "Hf94–Hf87": 4.57}, "new_bonds_angstrom": {"Hf64–O194": 2.27, "Hf72–O199": 2.59, "Hf73–O162": 2.43, "Hf91–O163": 2.54}, "broken_bonds_angstrom": {"Hf51–O122": 3.51, "Hf62–O178": 3.16, "Hf64–O101": 2.84, "Hf64–O109": 2.98, "Hf65–O183": 2.93, "Hf68–O185": 4.14, "Hf80–O194": 3.69, "Hf86–O162": 3.92}, "largest_move_of_a_host_atom_angstrom": {"within 5 Å": 1.83, "beyond": 0.98}, "included_correction_for_periodic_images_eV": 0.18}], "passivated_in_HSE06": [{"charge": "0", "net_spin_moment_mu_B": 0, "atoms": [{"atom": "La211", "bonds_angstrom": {"O150": 2.16, "O128": 2.241, "O136": 2.384, "O185": 2.429, "Se7": 3.058, "Se21": 3.141}, "iao_charge": 0.93}, {"atom": "La212", "bonds_angstrom": {"O185": 2.22, "O193": 2.247, "O173": 2.283, "O157": 2.284, "O197": 2.45}, "iao_charge": 1.0}, {"atom": "Hf87", "bonds_angstrom": {"O107": 1.937, "O110": 2.054, "O157": 2.077, "O161": 2.103, "O197": 2.179, "O176": 2.236}, "iao_charge": 1.46, "iao_charge_in_the_clean_stack": 1.54}, {"atom": "Hf62", "bonds_angstrom": {"O166": 2.016, "O138": 2.026, "O112": 2.031, "O183": 2.072, "O199": 2.163, "O170": 2.529}, "iao_charge": 1.6, "iao_charge_in_the_clean_stack": 1.61}, {"atom": "O178", "bonds_angstrom": {"Hf67": 2.131, "Hf95": 2.169, "Hf65": 2.198}, "bond_angles_degrees": [92.4, 92.8, 135.2], "iao_charge": -0.83, "iao_charge_in_the_clean_stack": -0.86}, {"atom": "Hf80", "bonds_angstrom": {"O156": 1.991, "O175": 1.995, "O167": 2.056, "O143": 2.07, "O134": 2.157, "O194": 2.407}, "iao_charge": 1.54, "iao_charge_in_the_clean_stack": 1.56}, {"atom": "O163", "bonds_angstrom": {"Hf82": 1.954, "Hf57": 2.153, "Hf91": 2.426}, "bond_angles_degrees": [90.1, 97.4, 151.0], "iao_charge": -0.8, "iao_charge_in_the_clean_stack": -0.81}, {"atom": "Hf84", "bonds_angstrom": {"O127": 2.029, "O179": 2.04, "O192": 2.102, "O173": 2.113, "O121": 2.156, "O152": 2.172}, "iao_charge": 1.56, "iao_charge_in_the_clean_stack": 1.55}], "new_bonds_angstrom": {"Se7–La211": 3.06, "Se21–La211": 3.14, "Hf72–O199": 2.62, "Hf91–O163": 2.43, "O128–La211": 2.24, "O136–La211": 2.38, "O150–La211": 2.16, "O157–La212": 2.28, "O173–La212": 2.28, "O185–La211": 2.43, "O185–La212": 2.22, "O193–La212": 2.25, "O197–La212": 2.45}, "broken_bonds_angstrom": {"Hf62–O178": 3.0, "Hf80–O163": 2.91, "Hf84–O157": 2.93}, "largest_move_of_a_host_atom_angstrom": {"within 5 Å": 0.71, "beyond": 0.44}, "included_correction_for_periodic_images_eV": -0.02, "near_atoms_angstrom": {"O185": [-1.17, -1.29, -0.11], "La212": [0.53, -1.12, 1.3], "La211": [-1.4, 0.86, -1.22], "O136": [-1.04, 2.04, 0.82], "O157": [1.41, 0.76, 2.25], "O128": [-3.31, -0.03, -0.45], "Hf58": [0.25, 2.43, 2.3], "O197": [2.98, -1.05, 1.36], "Hf87": [3.17, 1.11, 1.21], "O176": [1.84, 2.9, 1.01], "O152": [-0.69, 0.74, 3.53], "O193": [1.07, -3.3, 1.43], "O150": [-2.0, 2.92, -1.5], "O173": [-0.01, -2.04, 3.32], "O107": [3.95, 1.54, -0.51], "Se7": [-1.88, -0.72, -3.79], "Hf63": [-2.1, 3.79, 0.2], "Se21": [-0.17, 2.2, -3.78], "Hf82": [-2.6, 0.25, 3.9], "O143": [-3.8, 2.75, 0.81], "Hf84": [0.57, -0.57, 4.72], "O163": [-3.99, 0.73, 2.61], "Hf57": [-4.7, 0.92, 0.59], "O192": [2.26, -1.79, 4.45], "O110": [4.99, 0.41, 1.87], "Hf71": [1.37, -3.69, 3.61], "O161": [4.32, 2.69, 1.99], "O121": [-1.47, -1.14, 5.15], "O179": [1.47, 1.19, 5.23], "Se10": [-3.56, 2.14, -3.71], "O194": [-3.04, 5.08, 1.73], "O156": [-3.31, 3.64, 3.87], "Hf91": [-5.24, -1.26, 3.2], "Hf80": [-4.73, 3.54, 2.48], "O134": [-6.16, 2.09, 1.77], "O127": [0.6, -1.17, 6.66], "O199": [4.83, -2.81, 5.02], "O138": [-5.64, -2.78, 4.56], "O175": [-5.47, 5.35, 2.09], "O167": [-6.16, 3.34, 3.94], "O112": [-5.75, -1.19, 6.9], "O183": [4.96, 7.4], "Hf62": [6.55, -2.92, 6.32], "O166": [-5.18, -3.91, 7.29], "O170": [6.58, -5.17, 5.16], "Hf65": [3.74, -3.71, 9.36], "O178": [5.64, -4.56, 8.66], "Hf95": [-5.5, -4.52, 9.36], "Hf67": [5.25, 4.99, 9.59]}}], "higher_forms_with_the_passivant": {"charge 0": {"r²SCAN": [{"eV_higher": 0.25, "net_spin_moment_mu_B": 0, "new_bonds_angstrom": {"Se7–La211": 3.11, "Se21–La211": 3.09, "Hf56–O147": 2.72, "Hf64–O185": 2.19, "Hf72–O199": 2.39, "Hf75–O151": 2.39, "Hf86–O188": 2.61, "Hf87–O142": 2.42, "Hf88–O162": 2.39, "Hf90–O99": 2.51, "O128–La211": 2.28, "O136–La211": 2.31, "O150–La211": 2.12, "O157–La212": 2.3, "O173–La212": 2.36, "O185–La212": 2.31, "O193–La212": 2.25, "O197–La212": 2.41, "La211–La212": 4.03}, "broken_bonds_angstrom": {"Hf51–O122": 3.15, "Hf54–O148": 3.15, "Hf58–O101": 3.02, "Hf64–O109": 3.37, "Hf65–O178": 3.09, "Hf70–O145": 3.5, "Hf72–O110": 2.85}}]}}, "run_times": ["r²SCAN relaxation in our DFT code, 11 runs (209 to 210 atoms): 117 to 1,653 s each on 16 vCPUs (AMD EPYC, AMD EPYC 9755, Intel Xeon).", "search of the defect's forms with the learned potential PET-MAD, 4 runs (209 atoms): 155 to 274 s each on 16 vCPUs (AMD EPYC, Intel Xeon).", "r²SCAN single point with a search for lower states in our DFT code, 4 runs (209 to 210 atoms): 329 to 674 s each on 32 vCPUs (AMD EPYC, Intel Xeon).", "r²SCAN rough single points on the proposed forms in our DFT code, 4 runs (209 atoms): 199 to 500 s each on 16 vCPUs (Intel Xeon, Intel Xeon 6975P-C).", "relaxations with a learned potential, and not DFT, 8 runs (209 atoms): 3 to 19 s each on one shared H100.", "r²SCAN relaxation in our DFT code, 11 runs (209 to 210 atoms): 16 to 32 s each on one H100.", "r²SCAN single point with a search for lower states in our DFT code, 2 runs (209 atoms): 33 to 34 s each on one H100.", "HSE06 relaxation in our DFT code (210 atoms): 37 s on one H200.", "HSE06 single point with a search for lower states in our DFT code (210 atoms): 66 s on one H200.", "HSE06 relaxation in our DFT code, 4 runs (209 atoms): 27 to 60 s each on one H100.", "HSE06 single point with a search for lower states in our DFT code, 4 runs (209 atoms): 64 to 75 s each on one H100.", "HISS single point with a search for lower states in our DFT code, 4 runs (209 atoms): 83 to 99 s each on one H100.", "HISS single point with a search for lower states in our DFT code (210 atoms): 122 s on one H200.", "TASK single point with a search for lower states in our DFT code, 3 runs (209 atoms): 24 to 40 s each on one H100.", "TASK single point with a search for lower states in our DFT code (210 atoms): 364 s on 32 vCPUs (AMD EPYC)."]}